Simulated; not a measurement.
{"formula": "Tl2U3HfO12", "space_group": "R-3m", "property": "refractive index and optical absorption", "method": {"name": "r²SCAN by independent particles, moved to HSE06's gap, without excitons, local fields, phonons or spin–orbit coupling", "program": "dft", "known_error": "In our tests on 54 crystals with direct gaps over 1.2 eV, it missed the refractive index measured below the gap by 3% on average, while Abbe numbers were about a quarter too high, and absorption near the edge was often only half the measured."}, "notes": ["With an empty 5f shell, the real absorption can begin far under HSE06's gap. UO₃'s begins about 1 eV under it (Wei et al., Chem. Sci. 16, 6744, 2025), and uranyl salts absorb from 2.5 eV (Skrodzki et al., Sci. Rep. 8, 11629, 2018), though our HSE06 gives UO₂F₂ a gap of 5.0 eV. If p, d or f levels of Tl and uranium form a band edge, spin–orbit coupling mixes them, which can brighten a weak or forbidden transition, though not one that parity forbids, and can shrink the spread between polarisations. r²SCAN misplaces the f levels of uranium, so the transitions from or to them are unreliable.", "The onsets share the error of HSE06's gap. In our three tests on gaps that end in an empty f level, HSE06 without spin–orbit coupling lay 0 to 1.1 eV above the measured optical gap.", "Coordinates of k are in the reciprocal axes of the conventional cell.", "The remaining notes are on the crystal's structure and ground state.", "Where empty 5f levels set the gap, that in r²SCAN can be far narrower than a hybrid functional's, and we haven't tested it against measurement.", "With spin–orbit coupling a gap in r²SCAN is usually too narrow, so it needn't be nearer the real one than the gap without."], "caution": "Some of these results are doubtful; see the notes after them.", "structure": {"cell": {"a": 7.957, "c": 18.534}, "sites": [["Tl", "6c", 0, 0, 0.3277], ["U", "9d", 0.5, 0, 0.5], ["Hf", "3a", 0, 0, 0], ["O", "18h", 0.121, 0.879, 0.1944], ["O", "18h", 0.1241, 0.8759, 0.9366]], "relaxed_in": "r²SCAN", "starting_structure": "a calculated one from the Alexandria database"}, "values": {"refractive_index_at_long_wavelengths": 2.03, "electronic_permittivity": 4.11, "refractive_index_at_589_nm": 2.09, "refractive_index_at_589_nm_by_polarisation": {"across c": 2.09, "along c": 2.1}, "birefringence_at_long_wavelengths": 0.018, "birefringence_at_589_nm": 0.007, "abbe_number": 22, "onset_of_direct_absorption_at_1_per_μm_eV": 4.1, "onset_above_band_gap_eV": 0.46, "onset_of_direct_absorption_at_10_per_μm_eV": 4.35, "direct_absorption_at_589_nm_per_μm": 0, "efficiency_of_an_ideal_solar_cell_0.5_μm_thick_by_direct_absorption_percent": 0.1}, "ground_state": {"method": "r²SCAN", "program": "dft", "energy_above_hull_meV_per_atom": 55, "magnetic_order": "none"}, "notes_on_the_results": {"notes": ["Every transition is moved up by 1.59 eV, which makes the least direct gap 3.75 eV, as in HSE06. The band gap in HSE06 is 3.64 eV, and without phonons nothing is absorbed between the two.", "The transition across r²SCAN's least direct gap, at a point near k = (0.32, 0, 0.04), is forbidden or nearly so: its Kane energy 2|p|²/m is under 0.01 eV. No transition at that point up to 3.0 eV higher has a mean Kane energy of 1 eV.", "Direct absorption that is under 1 per μm, but can still matter in a thick piece, begins at the least direct gap of 3.75 eV.", "Some polarisation reaches 1 per μm at 4.03 eV, and at 4.35 eV all of them do, a spread of 0.32 eV. By axis, it is first reached at 4.03 eV across c and 4.35 eV along c.", "Up to 11 eV, the mean ε₂, smoothed by 0.1 eV, has peaks of 3.7 at 4.9 eV and 6.1 at 8.4 eV.", "Spin–orbit coupling, which is left out, narrows the least direct gap by 0.54 eV, and may move the onsets by as much. A solar cell's efficiency could be far from this one."]}, "run_times": {"this_property": ["HSE06 single point with band energies (18 atoms, 3×3×3 k-mesh, bands at 5 k-points): 2.3 min on 16 vCPUs (Intel Xeon).", "r²SCAN single point with independent-particle optics (18 atoms, 4×4×4 k-mesh, 191 bands, k·p interpolation between the k-points): 2.3 min on 4 vCPUs (Intel Xeon).", "r²SCAN single point with independent-particle optics (18 atoms, 4×4×4 k-mesh, 1 k-point for the optics, 70 empty bands): 48 s on 4 vCPUs (Intel Xeon).", "Together these used 49 vCPU-minutes."]}}